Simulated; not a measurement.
{"formula": "YAl3N4", "space_group": "Cm", "property": "point defect", "of": {"defect": "interstitial Cu"}, "method": {"name": "HSE06 supercell at one k-point, with the atoms relaxed from where r²SCAN left them after a search in PBEsol, and corrected for its size", "program": "VASP 6.6.1, with our DFT code for the band gap and the permittivities, and pydefect 0.10.1 for the correction", "known_error": "Twelve levels of V to Ni in five semiconductors, none an oxide or halide, lay 0.2 eV too near the valence band on average and up to 0.75; those tests had no relaxation in the hybrid. This method failed a later check on impurities of many sorts, though it would have passed without the cases in Ge. It missed 11 of 52 measured levels, and we allowed at most a fifth. With each missed one put at a band edge, it was off by 17% of the gap on average, and a guess of mid-gap by 24%. That leaves out 54 more, which it hadn't settled or hadn't been run for. Of the 33 in hosts other than Ge it missed 2, and was off by 9%, against that guess's 24%."}, "notes": ["Charges from +3 to −3 were calculated, in a supercell of 72 atoms whose images lie 9.8 Å apart. There, at one mean-value k-point, away from Γ, VASP relaxed 73 defect structures with PBEsol, and then, with r²SCAN, the best at each charge that the defect held. A relaxation stops, often at its first step in the second functional, once it is predicted to gain under 4 meV more in the first or 8 meV in the second, and that gain is counted. One that runs out of steps may have up to 50 meV left. The size correction (after Kumagai and Oba) uses a static permittivity of 9.6 to 11.5 by axis.", "Each charge's spin was chosen at a k-point that splits degenerate levels, and in PBEsol unless another came close there, so a higher one may be the true one. Only its likeliest places were calculated, so a lower one may have been missed. Only the nearest neighbours are listed, so longer bonds may be left out.", "The remaining notes are on the crystal's structure and ground state.", "The gap in r²SCAN is typically 20 to 30% too narrow, by our tests."], "caution": "Some of these results are doubtful; see the notes after them.", "values": {"stable_charges": null, "transition_levels": null}, "structure": {"cell": {"a": 11.845, "b": 3.27, "c": 5.734, "beta": 118.32}, "sites": [["Y", "2a", 0, 0, 0], ["Al", "2a", 0.236, 0, 0.8851], ["Al", "2a", 0.4981, 0, 0.4855], ["Al", "2a", 0.7509, 0, 0.4139], ["N", "2a", 0.0531, 0, 0.6809], ["N", "2a", 0.3038, 0, 0.2897], ["N", "2a", 0.5733, 0, 0.2668], ["N", "2a", 0.7878, 0, 0.784]], "relaxed_in": "r²SCAN", "starting_structure": "an ordered model of a disordered alloy, made by putting other elements into a structure from the Materials Project or the Crystallography Open Database and relaxing it with the learned potential PET-OMat"}, "ground_state": {"method": "r²SCAN", "program": "our DFT code", "energy_above_hull_meV_per_atom": 276, "magnetic_order": "none"}, "notes_on_the_results": {"notes": ["The defect's levels aren't settled, since at a charge of −2 and −3 the whole cell rearranged. Started from the same rearrangement, the perfect supercell gains nothing that matters in PBEsol, so the rearrangement is the defect's own, and reaches too far for this cell. The study goes on without counting those runs of the defect, so none of the numbers below is settled. That leaves no calculated state at a charge of −2, though one there may be stable. It may lie far lower, so any formation energy below may be far too high, and any charge beyond those that were calculated is a guess.", "VASP then relaxed the perfect cell and eight of the defect's structures in HSE06, on the same lattice. The perfect cell's atoms moved by up to 0.01 Å, which gained 0.02 eV, and the defect's structures were given the same moves beforehand. The valence-band top is the perfect cell's highest level, moved by r²SCAN's step from its k-point to the true top. The gap of 3.74 eV is HSE06's by our DFT code on r²SCAN's structure, plus the 0.03 eV by which relaxing widened it at the cell's k-point.", "As the Fermi level rises through the gap, the defect's charge goes from +1 to −1. (+1/−1) lies 3.18 eV above the valence-band top and 0.56 eV below the conduction-band bottom. It takes more than one electron at once (negative U), and there the charge 0 lies 0.29 eV higher.", "Counting from the valence-band top, the study from r²SCAN's energies, in HSE06's gap of 3.71 eV on r²SCAN's structure, has (+1/−1) at 3.14 eV.", "At a charge of +1, it has 2 N at 1.84 to 1.94 Å, and one Al atom has moved 1.2 Å away from it. At a charge of −1, it has 3 N at 2.17 to 2.63 Å and 3 Al at 2.26 to 2.46 Å, and 2 N atoms have moved 0.8 Å off their sites.", "The defect's own relaxation in HSE06 gained 0.08 eV at +3, 0.03 eV at +2, 0.01 eV at +1, 0.03 eV at 0 and 0.02 eV at −1.", "At a charge of −1 the defect can capture a hole from the valence-band top, which frees 2.89 eV. Its luminescence isn't settled, since its levels aren't, so these numbers are only for information. The atoms then rearrange, by 18.9 amu^½ Å in mass-weighted distance, and give 0.97 eV to phonons, so the emission peaks at 1.91 eV. Of that relaxation, 0.20 eV is the correction for the cell's size, mostly for the ions' polarisation beyond it. The motion and its forces are only those within the cell. An atom moves by 1.5 Å or more, so that distance is too long if a like site lies nearer. By the forces that set off that motion, the phonons' mean energy is 52 meV, and so the Huang–Rhys factor is 19. That makes the band 0.53 eV wide at half its height in the cold, and 0.61 eV at 300 K. The two states' parabolas cross 0.94 eV up, which is the classical barrier to capture without light. Any error in HSE06's gap passes into these energies. This capture is at the level (0/−1), 2.89 eV above the valence-band top and 0.85 eV below the conduction-band bottom. That isn't among the levels above, since the state at a charge of 0 misses being stable by 0.29 eV where it comes nearest. In that state, with one unpaired electron and 67% of the atoms' spin on one Cu, two Y and one N, it has 2 N at 1.87 to 2.02 Å, and one Al atom has moved 1.2 Å away from it.", "At a charge of −3 at least one starting structure didn't settle, or rearranged the whole cell, and is left out. Where Cu has a partly filled d or f shell, its levels are less sure, since its starting structures and spins come from semilocal functionals, and a hybrid too can misplace such a shell.", "These further numbers aren't settled. States at a charge of −2 and −3 aren't counted, since the whole cell rearranged before the hybrid's own relaxation. A state at a charge of −3 isn't counted, since in the hybrid even the atoms far from the defect moved a long way. If they are counted, then by HSE06's own states, at +3, +2, +1, 0, −1, −2 and −3, (+1/−2) lies 0.58 eV below the conduction-band bottom, (−2/−3) lies 0.56 eV below the conduction-band bottom and the uncounted state at a charge of −3 misses being stable by 1.33 eV.", "No functional gave this defect settled charges or levels, so there are none to compare."]}, "run_times": {"this_property": ["Our DFT code, r²SCAN single point (8 atoms, 96 k-points): 4 s on 4 vCPUs (AMD EPYC).", "Our DFT code, HSE06 single point with band energies (8 atoms, 108 k-points, bands at 3 k-points): 39 s on 16 vCPUs (AMD EPYC).", "Our DFT code, r²SCAN single point with band energies (8 atoms, 225 k-points, bands at 4 k-points): 8 s on 4 vCPUs (AMD EPYC).", "Our DFT code, r²SCAN DFPT Γ-point phonons, permittivity and Born charges with their ground state (8 atoms, 96 k-points, further k-points of its own for the field's response): 10 s on 16 vCPUs (AMD EPYC).", "pydefect, finite-size charge corrections, 85 runs: 2 to 4 s each on 4 vCPUs (AMD EPYC), summing to 3.0 min.", "Its runs, timed or not, include those on the perfect crystal, and the semilocal search for the defect's structures."]}}